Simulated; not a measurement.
{"pair": "O–Lu", "atomic_numbers": [8, 71], "series": ["Short-range repulsion between O and another atom", "Short-range repulsion between Lu and another atom"], "about": "The energy of two neutral atoms as they're pushed together, over that of the separate atoms in the same method. It sets how an ion scatters and slows in plasma etching, sputtering and implantation. Each value is that of the lowest electronic state found with the nuclei at rest. A real collision can be too fast to stay in that state, and can eject electrons, and in a solid the neighbours change the last few eV.", "method": "All-electron calculations in PySCF, spin-unrestricted, with scalar relativity (spin-free X2C), Gaussian nuclei, density fitting and no spin–orbit coupling. The basis is Dyall's uncontracted all-electron triple-zeta one, to which we added even-tempered diffuse functions, and d and f functions in its gaps. It has no counterpoise correction. Of the functionals, r²SCAN is the main one, and only ωB97M-V has a term for dispersion.", "search": "At each distance r²SCAN searched the spins and the numbers of filled σ, π, δ and φ orbitals, in the like double-zeta basis, with real orbitals and the symmetry C2v. It moved one electron at a time, tried the neighbouring distances' configurations and orbitals, and tried opposite spins on the two atoms. The other methods ranked up to twelve of its configurations within 2 eV of its lowest, in that basis. Its own lowest few and each of theirs were then run in the triple-zeta basis, where each method gives its lowest. They all start from r²SCAN's orbitals, so they can miss a state that it puts higher or lacks, as where Hartree–Fock would part the two spins further, or slide into another of the same symmetry. No solution's stability was tested, so one may be a saddle point, and too high. For each free atom, up to eight within 2 eV were run in every method. A d-block atom was also run from every high-spin filling of its s and d orbitals, and of their hybrids. Under about 100 eV, Hartree–Fock then made a like search of its own for the pair, and gives the lower of its two results. MP2 and CCSD(T) weren't run on that search's states.", "correlated_methods": "CCSD(T) is unrestricted MP2 in the triple-zeta basis, plus the difference between CCSD(T) and MP2 in the double-zeta one, without its highest empty orbitals. For the pair it's the lowest over the configurations that are lowest in r²SCAN, ωB97M-V or MP2. A run with an amplitude over 0.6 has broken down, and isn't counted, for the pair or for an atom. CCSD(T) also needs the same Hartree–Fock determinant in both bases. So under 100 eV it isn't given where a jump in the difference between their MP2 correlation energies suggests otherwise, as at about 0.2% of points. MP2 and CCSD(T) correlate the outer 31 of the 79 electrons, and are given only at distances where a gap still lies between those and the rest. In MP2 tests of four heavy pairs that freeze shallow shells, that raised the repulsion by up to 4% at 20 to 110 eV, and by up to 16% at a few eV.", "formulas": "ZBL, Kr–C and Molière aren't calculations of this pair. They're the general screened Coulomb formulas that simulators of sputtering and implantation use, with the last two on Firsov's screening length, as in SDTrimSP's manual (Mutzke et al., report IPP 2019-02).", "numerical_checks": "A sample of 89 pairs was searched again, about twice as widely. Atoms with open d shells are the hardest to search, and there is one such atom in 39 of those pairs, and two in 14. Of the sample's 1845 distances, the second search was over 0.05 eV lower at 5 (at worst by 0.08 eV, for Mg–La at 2.2 Å, or 4% of its energy of 2.11 eV), and the first at 4 (at worst by 0.12 eV, for Br–Zr at 2 Å, or 7.1% of its energy of -1.67 eV). At 24 test geometries of 12 pairs, a much finer grid, exact integrals on the same density, and dropping fewer nearly dependent functions each moved r²SCAN's repulsion by at most 0.004 eV, and at most 0.7%.", "lab_check": "This sort of pair hasn't been checked against measurements, which we have only for pairs of noble gases. Pairs of noble gases missed our check against 26 curves of 14 pairs, which were fitted to the scattering of fast beams between 1954 and 1974, and mostly come from one review (Leonas, Sov. Phys. Usp. 15, 266 (1973)). At the middles of those curves, from 0.4 to 78 eV, r²SCAN's closest approach is off by a mean 5.4% (the mark was 5%, the signed mean is +3.7% and the worst 13%), CCSD(T)'s by 5.4% and the ZBL formula's by 9.7%. In its changes between pairs, of a mean 0.61 Å, r²SCAN is off by 21% (the mark was a third), with the right sign in 219 of the 222 over 0.1 Å.", "free_atoms_in_r²SCAN": {"O": {"spin": 2, "highest_filled_level_eV": -7.9}, "Lu": {"spin": 1, "highest_filled_level_eV": -2.62}}, "energies_eV": [{"distance_Å": 0.2, "r²SCAN": 8990.3, "LDA": 8983.5, "PBE0": 8988.5, "ωB97M-V": 8990.5, "Hartree–Fock": 8983.0, "MP2": 8986.5, "CCSD(T)": 8985.4, "ZBL": 10037.6, "Kr–C": 9474.8, "Molière": 9240.2}, {"distance_Å": 0.25, "r²SCAN": 5475.6, "LDA": 5469.5, "PBE0": 5474.7, "ωB97M-V": 5477.0, "Hartree–Fock": 5470.7, "MP2": 5473.2, "CCSD(T)": 5472.4, "ZBL": 6179.5, "Kr–C": 5843.5, "Molière": 5846.7}, {"distance_Å": 0.3, "r²SCAN": 3552.8, "LDA": 3547.0, "PBE0": 3552.6, "ωB97M-V": 3555.1, "Hartree–Fock": 3551.6, "MP2": 3552.4, "CCSD(T)": 3552.2, "ZBL": 4027.3, "Kr–C": 3815.1, "Molière": 3952.5}, {"distance_Å": 0.35, "r²SCAN": 2374.3, "LDA": 2369.0, "PBE0": 2374.4, "ωB97M-V": 2376.6, "Hartree–Fock": 2375.2, "MP2": 2372.9, "CCSD(T)": 2373.8, "ZBL": 2738.1, "Kr–C": 2593.8, "Molière": 2796.3}, {"distance_Å": 0.4, "r²SCAN": 1628.2, "LDA": 1623.7, "PBE0": 1628.3, "ωB97M-V": 1630.4, "Hartree–Fock": 1628.7, "MP2": 1625.9, "CCSD(T)": 1627.2, "ZBL": 1924.2, "Kr–C": 1818.8, "Molière": 2042.8}, {"distance_Å": 0.45, "r²SCAN": 1148.6, "LDA": 1144.6, "PBE0": 1148.8, "ωB97M-V": 1150.7, "Hartree–Fock": 1149.6, "MP2": 1146.3, "CCSD(T)": 1147.7, "ZBL": 1388.8, "Kr–C": 1307.5, "Molière": 1527.1}, {"distance_Å": 0.5, "r²SCAN": 831.1, "LDA": 827.4, "PBE0": 831.4, "ωB97M-V": 833.2, "Hartree–Fock": 832.7, "MP2": 829.0, "CCSD(T)": 830.6, "ZBL": 1024.4, "Kr–C": 959.5, "Molière": 1161.3}, {"distance_Å": 0.6, "r²SCAN": 453.2, "LDA": 449.9, "PBE0": 453.6, "ωB97M-V": 454.8, "Hartree–Fock": 456.1, "MP2": 451.6, "CCSD(T)": 453.0, "ZBL": 586.9, "Kr–C": 543.0, "Molière": 696.2}, {"distance_Å": 0.7, "r²SCAN": 250.1, "LDA": 247.1, "PBE0": 250.5, "ωB97M-V": 251.4, "Hartree–Fock": 253.5, "MP2": 248.4, "CCSD(T)": 250.0, "ZBL": 354.3, "Kr–C": 323.6, "Molière": 431.3}, {"distance_Å": 0.8, "r²SCAN": 138.8, "LDA": 136.3, "PBE0": 139.3, "ωB97M-V": 140.0, "Hartree–Fock": 142.5, "MP2": 137.3, "CCSD(T)": 139.0, "ZBL": 222.2, "Kr–C": 200.6, "Molière": 273.3}, {"distance_Å": 0.9, "r²SCAN": 77.28, "LDA": 74.96, "PBE0": 77.6, "ωB97M-V": 78.06, "Hartree–Fock": 80.68, "MP2": 75.69, "CCSD(T)": 77.36, "ZBL": 143.6, "Kr–C": 128.0, "Molière": 176.1}, {"distance_Å": 1.0, "r²SCAN": 42.7, "LDA": 40.63, "PBE0": 43.04, "ωB97M-V": 43.4, "Hartree–Fock": 46.22, "MP2": 41.45, "CCSD(T)": 43.03, "ZBL": 95.13, "Kr–C": 83.54, "Molière": 114.9}, {"distance_Å": 1.1, "r²SCAN": 22.78, "LDA": 20.89, "PBE0": 23.13, "ωB97M-V": 23.43, "Hartree–Fock": 26.32, "MP2": 21.91, "CCSD(T)": 23.32, "ZBL": 64.31, "Kr–C": 55.47, "Molière": 75.7}, {"distance_Å": 1.2, "r²SCAN": 10.68, "LDA": 8.956, "PBE0": 11.06, "ωB97M-V": 11.35, "Hartree–Fock": 14.25, "MP2": 10.08, "CCSD(T)": 11.35, "ZBL": 44.27, "Kr–C": 37.33, "Molière": 50.31}, {"distance_Å": 1.3, "r²SCAN": 3.008, "LDA": 1.398, "PBE0": 3.406, "ωB97M-V": 3.706, "Hartree–Fock": 6.639, "MP2": 2.549, "CCSD(T)": 3.736, "ZBL": 30.97, "Kr–C": 25.38, "Molière": 33.67}, {"distance_Å": 1.4, "r²SCAN": -1.844, "LDA": -3.376, "PBE0": -1.441, "ωB97M-V": -1.151, "Hartree–Fock": 1.786, "MP2": -2.236, "CCSD(T)": -1.138, "ZBL": 21.99, "Kr–C": 17.4, "Molière": 22.67}, {"distance_Å": 1.5, "r²SCAN": -4.776, "LDA": -6.241, "PBE0": -4.378, "ωB97M-V": -4.112, "Hartree–Fock": -1.211, "MP2": -5.136, "CCSD(T)": -4.139, "ZBL": 15.83, "Kr–C": 12.01, "Molière": 15.34}], "closest_approach": {"about": "The turning point of a head-on collision with that energy in the centre-of-mass frame, by interpolating each method's energies.", "values": [{"energy_eV": 1, "distance_Å": {"r²SCAN": 1.336, "LDA": 1.307, "PBE0": 1.344, "ωB97M-V": 1.35, "Hartree–Fock": 1.42, "MP2": 1.328, "CCSD(T)": 1.35, "ZBL": 2.507, "Kr–C": 2.203, "Molière": 2.226}, "formulas'_errors_in_%_of_r²SCAN's_distance": {"ZBL": 87.6, "Kr–C": 64.9, "Molière": 66.7}, "of_the_methods_but_Hartree–Fock": {"spread_in_%_of_r²SCAN's_distance": 3.3, "against_ZBL": "all stop the atoms closer together"}}, {"energy_eV": 3, "distance_Å": {"r²SCAN": 1.3, "LDA": 1.275, "PBE0": 1.307, "ωB97M-V": 1.312, "Hartree–Fock": 1.371, "MP2": 1.293, "CCSD(T)": 1.312, "ZBL": 2.071, "Kr–C": 1.887, "Molière": 1.929}, "formulas'_errors_in_%_of_r²SCAN's_distance": {"ZBL": 59.3, "Kr–C": 45.1, "Molière": 48.4}, "of_the_methods_but_Hartree–Fock": {"spread_in_%_of_r²SCAN's_distance": 2.9, "against_ZBL": "all stop the atoms closer together"}}, {"energy_eV": 10, "distance_Å": {"r²SCAN": 1.207, "LDA": 1.189, "PBE0": 1.211, "ωB97M-V": 1.215, "Hartree–Fock": 1.25, "MP2": 1.201, "CCSD(T)": 1.215, "ZBL": 1.647, "Kr–C": 1.55, "Molière": 1.611}, "formulas'_errors_in_%_of_r²SCAN's_distance": {"ZBL": 36.4, "Kr–C": 28.4, "Molière": 33.4}, "of_the_methods_but_Hartree–Fock": {"spread_in_%_of_r²SCAN's_distance": 2.1, "against_ZBL": "all stop the atoms closer together"}}, {"energy_eV": 30, "distance_Å": {"r²SCAN": 1.058, "LDA": 1.047, "PBE0": 1.059, "ωB97M-V": 1.061, "Hartree–Fock": 1.077, "MP2": 1.052, "CCSD(T)": 1.06, "ZBL": 1.309, "Kr–C": 1.256, "Molière": 1.329}, "formulas'_errors_in_%_of_r²SCAN's_distance": {"ZBL": 23.8, "Kr–C": 18.8, "Molière": 25.7}, "of_the_methods_but_Hartree–Fock": {"spread_in_%_of_r²SCAN's_distance": 1.3, "against_ZBL": "all stop the atoms closer together"}}, {"energy_eV": 100, "distance_Å": {"r²SCAN": 0.856, "LDA": 0.852, "PBE0": 0.857, "ωB97M-V": 0.858, "Hartree–Fock": 0.862, "MP2": 0.853, "CCSD(T)": 0.856, "ZBL": 0.988, "Kr–C": 0.957, "Molière": 1.033}, "formulas'_errors_in_%_of_r²SCAN's_distance": {"ZBL": 15.4, "Kr–C": 11.8, "Molière": 20.7}, "of_the_methods_but_Hartree–Fock": {"spread_in_%_of_r²SCAN's_distance": 0.7, "against_ZBL": "all stop the atoms closer together"}}, {"energy_eV": 300, "distance_Å": {"r²SCAN": 0.669, "LDA": 0.667, "PBE0": 0.669, "ωB97M-V": 0.67, "Hartree–Fock": 0.671, "MP2": 0.668, "CCSD(T)": 0.669, "ZBL": 0.735, "Kr–C": 0.715, "Molière": 0.779}, "formulas'_errors_in_%_of_r²SCAN's_distance": {"ZBL": 9.8, "Kr–C": 6.9, "Molière": 16.4}, "of_the_methods_but_Hartree–Fock": {"spread_in_%_of_r²SCAN's_distance": 0.4, "against_ZBL": "all stop the atoms closer together"}}, {"energy_eV": 1000, "distance_Å": {"r²SCAN": 0.4711, "LDA": 0.4705, "PBE0": 0.4711, "ωB97M-V": 0.4714, "Hartree–Fock": 0.4713, "MP2": 0.4707, "CCSD(T)": 0.471, "ZBL": 0.504, "Kr–C": 0.4931, "Molière": 0.528}, "formulas'_errors_in_%_of_r²SCAN's_distance": {"ZBL": 7.0, "Kr–C": 4.7, "Molière": 12.2}, "of_the_methods_but_Hartree–Fock": {"spread_in_%_of_r²SCAN's_distance": 0.2, "against_ZBL": "all stop the atoms closer together"}}, {"energy_eV": 3000, "distance_Å": {"r²SCAN": 0.3206, "LDA": 0.3203, "PBE0": 0.3206, "ωB97M-V": 0.3207, "Hartree–Fock": 0.3206, "MP2": 0.3205, "CCSD(T)": 0.3206, "ZBL": 0.3377, "Kr–C": 0.3306, "Molière": 0.3394}, "formulas'_errors_in_%_of_r²SCAN's_distance": {"ZBL": 5.3, "Kr–C": 3.1, "Molière": 5.9}, "of_the_methods_but_Hartree–Fock": {"spread_in_%_of_r²SCAN's_distance": 0.1, "against_ZBL": "all stop the atoms closer together"}}]}, "momentum_transfer_cross_section": {"about": "The classical scattering integral of 1 − cos θ over the impact area, at that energy in the centre-of-mass frame, by our own quadrature. A calculated curve counts only where it's positive, so the pair's attraction is left out. The nuclear stopping is the energy that the moving atom loses to one at rest, integrated over the impact area, and so is that area times half its loss in a head-on collision. It's for the elements' mean masses, and leaves out electronic stopping.", "values": [{"energy_eV": 100, "area_Å²": {"r²SCAN": 2.67, "LDA": 2.64, "PBE0": 2.67, "ωB97M-V": 2.68, "Hartree–Fock": 2.72, "MP2": 2.65, "CCSD(T)": 2.67, "ZBL": 3.65, "Kr–C": 3.42, "Molière": 3.93}, "formulas'_errors_in_%_of_r²SCAN's_area": {"ZBL": 36.7, "Kr–C": 28.1, "Molière": 47.2}, "nuclear_stopping": {"O on Lu": {"energy_in_the_laboratory_eV": 109, "eV_Å²": {"r²SCAN": 44.7, "ZBL": 61.2}}, "Lu on O": {"energy_in_the_laboratory_eV": 1194, "eV_Å²": {"r²SCAN": 489.0, "ZBL": 669.0}}}}, {"energy_eV": 300, "area_Å²": {"r²SCAN": 1.69, "LDA": 1.68, "PBE0": 1.69, "ωB97M-V": 1.69, "Hartree–Fock": 1.7, "MP2": 1.68, "CCSD(T)": 1.69, "ZBL": 2.09, "Kr–C": 1.98, "Molière": 2.34}, "formulas'_errors_in_%_of_r²SCAN's_area": {"ZBL": 23.8, "Kr–C": 17.2, "Molière": 38.5}, "nuclear_stopping": {"O on Lu": {"energy_in_the_laboratory_eV": 327, "eV_Å²": {"r²SCAN": 84.8, "ZBL": 105.0}}, "Lu on O": {"energy_in_the_laboratory_eV": 3581, "eV_Å²": {"r²SCAN": 928.0, "ZBL": 1150.0}}}}, {"energy_eV": 1000, "area_Å²": {"r²SCAN": 0.892, "LDA": 0.89, "PBE0": 0.892, "ωB97M-V": 0.894, "Hartree–Fock": 0.893, "MP2": 0.891, "CCSD(T)": 0.892, "ZBL": 1.03, "Kr–C": 0.982, "Molière": 1.15}, "formulas'_errors_in_%_of_r²SCAN's_area": {"ZBL": 15.4, "Kr–C": 10.1, "Molière": 29.3}, "nuclear_stopping": {"O on Lu": {"energy_in_the_laboratory_eV": 1091, "eV_Å²": {"r²SCAN": 150.0, "ZBL": 173.0}}, "Lu on O": {"energy_in_the_laboratory_eV": 11936, "eV_Å²": {"r²SCAN": 1630.0, "ZBL": 1890.0}}}}, {"energy_eV": 3000, "area_Å²": {"r²SCAN": 0.435, "LDA": 0.434, "PBE0": 0.435, "ωB97M-V": 0.435, "Hartree–Fock": 0.434, "MP2": 0.434, "CCSD(T)": 0.434, "ZBL": 0.487, "Kr–C": 0.467, "Molière": 0.516}, "formulas'_errors_in_%_of_r²SCAN's_area": {"ZBL": 12.1, "Kr–C": 7.5, "Molière": 18.7}, "nuclear_stopping": {"O on Lu": {"energy_in_the_laboratory_eV": 3274, "eV_Å²": {"r²SCAN": 218.0, "ZBL": 245.0}}, "Lu on O": {"energy_in_the_laboratory_eV": 35808, "eV_Å²": {"r²SCAN": 2390.0, "ZBL": 2680.0}}}}]}, "electronic_states": {"about": "In r²SCAN. The screening is the energy as a share of the bare nuclei's repulsion. The spin is the excess of electrons with one spin over those with the other, or 2S. Where S² is well over S(S + 1), the determinant mixes several spin states, and its spin needn't be the true ground state's. Other methods' spins are given where their lowest configuration's differs. A dipole is positive if the second atom's end is. The next configuration's energy is over the lowest's, and is given only where one that was run lies within 1 eV. It has to differ in its numbers of σ, π, δ or φ electrons, or of doubly filled orbitals.", "values": [{"distance_Å": 0.2, "screening": 0.22, "electrons": "28 σ, 32 π, 15 δ, 4 φ", "spin": 1, "S²": 0.75, "highest_filled_level_eV": -5.6, "dipole_D": 1.0, "next_configuration_eV": 0.32, "starts_tried": 6}, {"distance_Å": 0.25, "screening": 0.167, "electrons": "28 σ, 32 π, 15 δ, 4 φ", "spin": 1, "S²": 0.75, "highest_filled_level_eV": -5.51, "dipole_D": 1.07, "starts_tried": 7}, {"distance_Å": 0.3, "screening": 0.13, "electrons": "28 σ, 32 π, 15 δ, 4 φ", "spin": 1, "S²": 0.75, "highest_filled_level_eV": -4.45, "dipole_D": 0.84, "starts_tried": 10}, {"distance_Å": 0.35, "screening": 0.102, "electrons": "28 σ, 32 π, 15 δ, 4 φ", "spin": 1, "S²": 0.75, "highest_filled_level_eV": -3.05, "dipole_D": -0.26, "starts_tried": 14}, {"distance_Å": 0.4, "screening": 0.0796, "electrons": "29 σ, 32 π, 14 δ, 4 φ", "spin": 3, "S²": 3.76, "highest_filled_level_eV": -3.66, "dipole_D": -1.54, "spin_in_other_methods": {"ωB97M-V": 1, "MP2": 1}, "next_configuration_eV": 0.27, "starts_tried": 18}, {"distance_Å": 0.45, "screening": 0.0632, "electrons": "29 σ, 32 π, 14 δ, 4 φ", "spin": 3, "S²": 3.75, "highest_filled_level_eV": -4.06, "dipole_D": -1.07, "starts_tried": 16}, {"distance_Å": 0.5, "screening": 0.0508, "electrons": "29 σ, 32 π, 14 δ, 4 φ", "spin": 3, "S²": 3.75, "highest_filled_level_eV": -3.86, "dipole_D": -0.84, "starts_tried": 17}, {"distance_Å": 0.6, "screening": 0.0332, "electrons": "29 σ, 32 π, 14 δ, 4 φ", "spin": 3, "S²": 3.75, "highest_filled_level_eV": -2.92, "dipole_D": -0.37, "spin_in_other_methods": {"LDA": 1, "ωB97M-V": 1, "MP2": 1, "CCSD(T)": 1}, "next_configuration_eV": 0.22, "starts_tried": 20}, {"distance_Å": 0.7, "screening": 0.0214, "electrons": "30 σ, 32 π, 13 δ, 4 φ", "spin": 1, "S²": 0.77, "highest_filled_level_eV": -3.28, "dipole_D": 0.56, "next_configuration_eV": 0.46, "starts_tried": 14}, {"distance_Å": 0.8, "screening": 0.0136, "electrons": "30 σ, 32 π, 13 δ, 4 φ", "spin": 1, "S²": 0.76, "highest_filled_level_eV": -2.37, "dipole_D": 0.93, "next_configuration_eV": 0.46, "starts_tried": 18}, {"distance_Å": 0.9, "screening": 0.0085, "electrons": "31 σ, 32 π, 12 δ, 4 φ", "spin": 1, "S²": 0.75, "highest_filled_level_eV": -2.98, "dipole_D": -3.82, "next_configuration_eV": 0.54, "starts_tried": 15}, {"distance_Å": 1.0, "screening": 0.00522, "electrons": "31 σ, 32 π, 12 δ, 4 φ", "spin": 1, "S²": 0.75, "highest_filled_level_eV": -3.21, "dipole_D": -2.88, "starts_tried": 14}, {"distance_Å": 1.1, "screening": 0.00306, "electrons": "31 σ, 32 π, 12 δ, 4 φ", "spin": 1, "S²": 0.75, "highest_filled_level_eV": -3.36, "dipole_D": -1.91, "starts_tried": 14}, {"distance_Å": 1.2, "screening": 0.00157, "electrons": "31 σ, 32 π, 12 δ, 4 φ", "spin": 1, "S²": 0.75, "highest_filled_level_eV": -3.49, "dipole_D": -0.84, "starts_tried": 13}, {"distance_Å": 1.3, "screening": 0.000478, "electrons": "31 σ, 32 π, 12 δ, 4 φ", "spin": 1, "S²": 0.75, "highest_filled_level_eV": -3.68, "dipole_D": 0.39, "starts_tried": 10}, {"distance_Å": 1.4, "screening": -0.000316, "electrons": "31 σ, 32 π, 12 δ, 4 φ", "spin": 1, "S²": 0.75, "highest_filled_level_eV": -3.87, "dipole_D": 1.63, "starts_tried": 8}, {"distance_Å": 1.5, "screening": -0.000876, "electrons": "31 σ, 32 π, 12 δ, 4 φ", "spin": 1, "S²": 0.75, "highest_filled_level_eV": -4.07, "dipole_D": 2.75, "starts_tried": 8}]}, "convergence_with_the_basis": [{"distance_Å": 0.3, "r²SCAN_eV": {"double_zeta": 3584.7, "triple_zeta": 3552.8, "quadruple_zeta": 3548.6}, "triple_over_quadruple_in_%": 0.1}, {"distance_Å": 0.7, "r²SCAN_eV": {"double_zeta": 255.9, "triple_zeta": 250.1, "quadruple_zeta": 249.5}, "triple_over_quadruple_in_%": 0.2}, {"distance_Å": 1.1, "r²SCAN_eV": {"double_zeta": 23.25, "triple_zeta": 22.78, "quadruple_zeta": 22.65}, "triple_over_quadruple_in_%": 0.6}, {"distance_Å": 1.3, "r²SCAN_eV": {"double_zeta": 3.062, "triple_zeta": 3.008, "quadruple_zeta": 2.959}, "triple_over_quadruple_in_%": 1.6}], "against_VASP": {"about": "How close VASP's PAW files can come. These are other runs than those above: r²SCAN without spin and with Fermi smearing of 0.3 eV, for the pair and its atoms, so that both codes treat spin and occupations alike. The values are free energies. VASP had its PBE-made files, a cubic box of 11 Å and the stated cutoff. Its error is against PySCF with all electrons, and includes those of its frozen cores, its overlapping spheres, its cutoff and its box, and that of PySCF's basis. The box's reached 3.5% in tests with Cs, at 3 eV. VASP's error is given as a percentage only where the all-electron repulsion is over 3 eV. A null is a run that didn't converge or finish, as VASP's may not where its spheres overlap far.", "values": [{"distance_Å": 0.8, "all_electrons_eV": 137.1, "VASP_eV": {"O and Lu_3 at 400 eV": 156.8, "O and Lu at 400 eV": 205.6, "O_h_GW and Lu at 900 eV": 197.2}, "error_in_%": {"O and Lu_3 at 400 eV": 14.4, "O and Lu at 400 eV": 50.0, "O_h_GW and Lu at 900 eV": 43.9}}, {"distance_Å": 0.9, "all_electrons_eV": 75.66, "VASP_eV": {"O and Lu_3 at 400 eV": 99.3, "O and Lu at 400 eV": 118.7, "O_h_GW and Lu at 900 eV": 119.2}, "error_in_%": {"O and Lu_3 at 400 eV": 31.2, "O and Lu at 400 eV": 56.8, "O_h_GW and Lu at 900 eV": 57.5}}, {"distance_Å": 1.0, "all_electrons_eV": 41.19, "VASP_eV": {"O and Lu_3 at 400 eV": 60.79, "O and Lu at 400 eV": 67.78, "O_h_GW and Lu at 900 eV": 69.15}, "error_in_%": {"O and Lu_3 at 400 eV": 47.6, "O and Lu at 400 eV": 64.6, "O_h_GW and Lu at 900 eV": 67.9}}, {"distance_Å": 1.1, "all_electrons_eV": 21.23, "VASP_eV": {"O and Lu_3 at 400 eV": 34.78, "O and Lu at 400 eV": 37.11, "O_h_GW and Lu at 900 eV": 37.15}, "error_in_%": {"O and Lu_3 at 400 eV": 63.8, "O and Lu at 400 eV": 74.8, "O_h_GW and Lu at 900 eV": 75.0}}, {"distance_Å": 1.2, "all_electrons_eV": 9.128, "VASP_eV": {"O and Lu_3 at 400 eV": 17.45, "O and Lu at 400 eV": 18.12, "O_h_GW and Lu at 900 eV": 17.18}, "error_in_%": {"O and Lu_3 at 400 eV": 91.2, "O and Lu at 400 eV": 98.5, "O_h_GW and Lu at 900 eV": 88.2}}, {"distance_Å": 1.3, "all_electrons_eV": 1.475, "VASP_eV": {"O and Lu_3 at 400 eV": 6.395, "O and Lu at 400 eV": 6.166, "O_h_GW and Lu at 900 eV": 5.035}}, {"distance_Å": 1.4, "all_electrons_eV": -3.362, "VASP_eV": {"O and Lu_3 at 400 eV": -0.53, "O and Lu at 400 eV": -1.113, "O_h_GW and Lu at 900 eV": -1.877}}, {"distance_Å": 1.5, "all_electrons_eV": -6.285, "VASP_eV": {"O and Lu_3 at 400 eV": -4.833, "O and Lu at 400 eV": -5.248, "O_h_GW and Lu at 900 eV": -5.598}}, {"distance_Å": 1.6, "all_electrons_eV": -7.895, "VASP_eV": {"O and Lu_3 at 400 eV": -7.337, "O and Lu at 400 eV": -7.399, "O_h_GW and Lu at 900 eV": -7.515}}, {"distance_Å": 1.8, "all_electrons_eV": -8.76, "VASP_eV": {"O and Lu_3 at 400 eV": -8.829, "O and Lu at 400 eV": -8.592, "O_h_GW and Lu at 900 eV": -8.6}}, {"distance_Å": 2.0, "all_electrons_eV": -8.108, "VASP_eV": {"O and Lu_3 at 400 eV": -8.157, "O and Lu at 400 eV": -8.033, "O_h_GW and Lu at 900 eV": -8.031}}]}, "run_times": ["a free atom's levels in PySCF, in r²SCAN and then Hartree–Fock, to choose its frozen core, 2 runs (1 atoms): 2 to 18 s each on 16 vCPUs (AMD EPYC).", "all-electron runs of a free atom in PySCF: a search of its configurations in r²SCAN, and then LDA, PBE0, ωB97M-V, Hartree–Fock, MP2 and CCSD(T), 2 runs (1 atoms): 7 to 193 s each on 16 vCPUs (AMD EPYC).", "all-electron runs of the pair at each distance in PySCF: a search of its configurations in r²SCAN, and then LDA, PBE0, ωB97M-V, Hartree–Fock, MP2 and CCSD(T) (2 atoms): 2,937 s on 32 vCPUs (AMD EPYC).", "a search of the pair's configurations, in all-electron Hartree–Fock in PySCF (2 atoms): 1,462 s on 16 vCPUs (AMD EPYC).", "all-electron runs of a free atom in PySCF, from each high-spin filling of its s and d orbitals: r²SCAN, LDA, PBE0, ωB97M-V, Hartree–Fock, MP2 and CCSD(T) (1 atoms): 280 s on 16 vCPUs (AMD EPYC).", "all-electron r²SCAN single points without spin in PySCF, of the pair and its atoms (2 atoms): 195 s on 16 vCPUs (Intel Xeon)."]}